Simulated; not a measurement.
{"material": "amorphous Si₁O₀.₈N₀.₈ on monolayer WS₂", "family": "amorphous insulators on monolayer channels", "design": {"channel": "WS2", "host": "Si", "guest": null, "share": 0.5, "nitrogen": 0.5}, "what": "one periodic stack of amorphous Si₁O₀.₈N₀.₈ and monolayer WS₂, with two interfaces", "formula": "W12H8N44O44S24Si53", "method": "A stack is periodic, with one perfect trigonal prismatic sheet of 12 formula units between the two faces of a film of the insulator. The film was melted and quenched alone by the learned potential PET-MAD, with every mass set to 25 u, and four hydrogens on each face, which extra anions balance (two H₂O in an oxide). Restraints kept it within 21 Å, the anions apart, and each hydrogen on an anion near its face. That potential, with D3's dispersion, laid the sheet on the film and set the stack's height. Then r²SCAN+rVV10 relaxed its atoms for up to about eight steps at Γ, and r²SCAN at one other k-point lined up the sheet and the film's middle by the potentials at their atoms. The insulator's edges are medians over 5 cells of the glass alone, which PET-MAD quenched and r²SCAN relaxed. They are from PBE0 with 1/ε∞ of exact exchange, in one snapshot of PET-MAD's zero-point and 300 K vibrations. The sheet is cut from the 2H crystal, as r²SCAN+rVV10 relaxes that. Its edges are the free sheet's in HSE06, each moved as spin–orbit coupling moves r²SCAN's. The code is our DFT code, but for the crystal, the spin–orbit shifts and the glass's ε∞, which are VASP's.", "check_against_measurements": {"summary": "This method failed its check, against 20 barriers for holes by photoemission on MoS₂ and WS₂ of one or more layers. A change of insulator was 1.31 eV off (root mean square), where 0.5 was allowed and predicting no change gives 1.28. The values were 1.0 eV off, and the worst, one each of TiO₂ and ZnO, 2.5 eV. Three changes of channel on silica were 0.95 eV off, against 0.57. Six conduction edges by internal photoemission were from 0.4 eV too low to 1.4 eV too high. These figures are from before hydrogen was tethered to the anions in the melt. The channel's gap, which the barrier for electrons subtracts, is unchecked, as are the density, the permittivity and the bonds.", "properties": {}}, "caveats": ["The barriers rest on the dipoles of the film's faces, which the potential and the assumed amount of hydrogen set, and the standard errors leave that out. The potential feels no long-range field, and nothing keeps a film unpolarised. So a stack's barriers are for the film's middle, between faces whose own can differ by 2 eV. An insulator that is grown on a sheet may meet it quite differently, and its screening of the sheet's gap isn't included.", "A stack has a gap if r²SCAN gives it over 0.3 eV at its one k-point. The others are averaged in, and the mean is unsound if they are the majority.", "By our own rule, a cell is partly crystallised if its cations' strongest Bragg peak is over half a perfect crystal's. Glassy ones have 0.15 to 0.4 of it, and some lie between.", "The hybrid's gaps of these glasses can miss those of real films by about 2 eV either way. Silica's is 9.9 eV against a measured 8.9 (Afanas'ev and Stesmans, 2000).", "The quick quench leaves defects in some films, such as molecules of water, or silicon with under four anions."], "against_photoemission": "This very pair wasn't compared. In the check's SiO₂ on monolayer WS₂, the barrier for holes is 0.97 eV above one group's measured value. In the check's SiO₂ on multilayer WS₂, the insulator's conduction edge over the channel's valence edge is 0.59 eV above one group's measured value, and the barrier for holes is 0.85 eV above one group's measured value. Nitrogen moves the valence edge, and this design may miss by another amount.", "this_stack": {"electron_barrier_ev": 0.965, "hole_barrier_ev": 3.373, "r2scan_gap_at_one_k_point_ev": 2.374}, "mean_of_all_stacks": {"electron_barrier_ev": 2.392, "hole_barrier_ev": 1.946, "percent_with_a_gap": 81.25}, "partly_crystallised": false, "strongest_bragg_peak_of_the_cations": 0.17, "closest_pair_across_without_hydrogen": {"atoms": "S–O", "angstrom": 2.84}, "hydrogens_on_no_anion": 0, "oxygens_with_two_or_more_hydrogens": 0, "silicons_with_under_four_anions": 1, "quench_ps": 14.1, "structure_from_learned_potential": {"lattice_angstrom": [[10.97, 0.0, 0.0], [-5.485, 9.5, 0.0], [0.0, 0.0, 27.494]], "sites_fractional": [["W", 0.1621, 0.6598, 0.0612], ["S", 0.8302, 0.327, 0.0062], ["S", 0.8286, 0.3268, 0.1189], ["W", 0.3288, 0.9938, 0.0611], ["S", 0.9948, 0.6586, 0.0044], ["S", 0.9956, 0.6613, 0.1179], ["W", 0.1628, 0.1601, 0.0616], ["S", 0.8291, 0.8276, 0.0039], ["S", 0.8296, 0.8258, 0.1168], ["W", 0.3278, 0.4923, 0.0604], ["S", 0.9957, 0.1613, 0.0057], ["S", 0.9954, 0.1592, 0.1187], ["W", 0.495, 0.8262, 0.0606], ["S", 0.1599, 0.492, 0.0044], ["S", 0.1639, 0.4946, 0.1183], ["W", 0.4951, 0.3264, 0.0612], ["S", 0.1625, 0.9942, 0.0038], ["S", 0.1612, 0.9922, 0.1177], ["W", 0.6617, 0.6596, 0.0605], ["S", 0.3283, 0.3254, 0.004], ["S", 0.3293, 0.3279, 0.1179], ["W", 0.8291, 0.9931, 0.0615], ["S", 0.4955, 0.6601, 0.0033], ["S", 0.4935, 0.6584, 0.1162], ["W", 0.6619, 0.1603, 0.0619], ["S", 0.3284, 0.8268, 0.0042], ["S", 0.3297, 0.8272, 0.1176], ["W", 0.8287, 0.4933, 0.0618], ["S", 0.4967, 0.1604, 0.0046], ["S", 0.4949, 0.1602, 0.1182], ["W", 0.9961, 0.8269, 0.0604], ["S", 0.6631, 0.4927, 0.0043], ["S", 0.6614, 0.4943, 0.1179], ["W", 0.9962, 0.3272, 0.0624], ["S", 0.6634, 0.9951, 0.0046], ["S", 0.6613, 0.9918, 0.1178], ["O", 0.017, 0.393, 0.6199], ["O", 0.7671, 0.1283, 0.8517], ["Si", 0.5924, 0.9601, 0.4019], ["O", 0.176, 0.9722, 0.6584], ["O", 0.1444, 0.2656, 0.5684], ["N", 0.321, 0.903, 0.5439], ["Si", 0.4284, 0.9425, 0.5946], ["O", 0.0061, 0.4777, 0.4547], ["N", 0.7782, 0.3767, 0.2443], ["Si", 0.7931, 0.2802, 0.3721], ["O", 0.5802, 0.4437, 0.4891], ["N", 0.6333, 0.8183, 0.3963], ["O", 0.1923, 0.4515, 0.5035], ["O", 0.8015, 0.5545, 0.6578], ["Si", 0.2357, 0.0, 0.5247], ["O", 0.6206, 0.0708, 0.2516], ["N", 0.0782, 0.9596, 0.4982], ["Si", 0.8505, 0.5623, 0.4221], ["O", 0.9785, 0.0608, 0.8974], ["N", 0.3591, 0.0584, 0.4747], ["Si", 0.8936, 0.9129, 0.4856], ["N", 0.4649, 0.5547, 0.4379], ["Si", 0.6788, 0.5116, 0.6188], ["Si", 0.5586, 0.7674, 0.3379], ["Si", 0.3404, 0.4585, 0.2946], ["N", 0.7185, 0.5948, 0.3992], ["Si", 0.3004, 0.1006, 0.628], ["Si", 0.0703, 0.1812, 0.7386], ["N", 0.1791, 0.4259, 0.2892], ["N", 0.4287, 0.5923, 0.3401], ["N", 0.7119, 0.9391, 0.7699], ["Si", 0.8619, 0.9875, 0.6544], ["Si", 0.0322, 0.9701, 0.8645], ["N", 0.7017, 0.5908, 0.5648], ["Si", 0.4285, 0.961, 0.4936], ["N", 0.9611, 0.0121, 0.4341], ["Si", 0.5965, 0.2228, 0.6502], ["N", 0.969, 0.377, 0.3592], ["O", 0.9666, 0.3074, 0.9106], ["O", 0.6503, 0.7683, 0.2015], ["O", 0.007, 0.2541, 0.4448], ["O", 0.7217, 0.303, 0.9063], ["N", 0.3233, 0.2852, 0.3103], ["O", 0.6824, 0.7066, 0.8793], ["Si", 0.0027, 0.2687, 0.5822], ["Si", 0.4423, 0.3893, 0.4534], ["Si", 0.3988, 0.1279, 0.4149], ["O", 0.8587, 0.5825, 0.4815], ["N", 0.2349, 0.1879, 0.7485], ["Si", 0.8305, 0.7307, 0.8577], ["Si", 0.3842, 0.2789, 0.7125], ["N", 0.5577, 0.5632, 0.6377], ["O", 0.9138, 0.8805, 0.6336], ["Si", 0.8962, 0.5311, 0.8064], ["N", 0.4084, 0.8086, 0.6328], ["Si", 0.7834, 0.11, 0.7942], ["O", 0.8078, 0.5795, 0.8405], ["Si", 0.9389, 0.1331, 0.4033], ["Si", 0.2521, 0.067, 0.7923], ["O", 0.6313, 0.429, 0.3189], ["Si", 0.6139, 0.6611, 0.2468], ["Si", 0.5485, 0.6001, 0.5772], ["N", 0.2251, 0.0798, 0.2386], ["N", 0.9615, 0.0042, 0.7114], ["O", 0.0487, 0.6629, 0.7952], ["Si", 0.7602, 0.2247, 0.2678], ["O", 0.5018, 0.0605, 0.4031], ["Si", 0.5372, 0.5949, 0.6976], ["O", 0.4061, 0.476, 0.5525], ["N", 0.5299, 0.9111, 0.3401], ["O", 0.2561, 0.0965, 0.572], ["O", 0.9331, 0.2889, 0.5325], ["O", 0.965, 0.8159, 0.8946], ["N", 0.2285, 0.0958, 0.3976], ["Si", 0.3421, 0.5306, 0.3935], ["O", 0.9073, 0.2267, 0.2722], ["Si", 0.2598, 0.3623, 0.5273], ["O", 0.2305, 0.5885, 0.4001], ["N", 0.902, 0.8673, 0.8163], ["N", 0.4741, 0.7037, 0.7129], ["Si", 0.3661, 0.1841, 0.2734], ["O", 0.7023, 0.5789, 0.2401], ["Si", 0.5129, 0.0882, 0.7516], ["Si", 0.6427, 0.6855, 0.4265], ["Si", 0.5776, 0.8576, 0.6156], ["O", 0.899, 0.3995, 0.8309], ["O", 0.4484, 0.442, 0.7242], ["Si", 0.1191, 0.7567, 0.7456], ["N", 0.9781, 0.757, 0.7147], ["Si", 0.0335, 0.3072, 0.3136], ["N", 0.1918, 0.0671, 0.8456], ["N", 0.4814, 0.9374, 0.7245], ["N", 0.5578, 0.9339, 0.4741], ["O", 0.6151, 0.3433, 0.6124], ["Si", 0.7251, 0.5866, 0.5048], ["Si", 0.0185, 0.8962, 0.6796], ["N", 0.955, 0.138, 0.786], ["O", 0.0376, 0.2895, 0.7061], ["Si", 0.7236, 0.3153, 0.73], ["O", 0.657, 0.7674, 0.2936], ["Si", 0.0612, 0.5217, 0.3979], ["N", 0.1969, 0.6964, 0.7108], ["O", 0.3362, 0.2448, 0.6554], ["N", 0.5366, 0.2391, 0.7105], ["O", 0.6973, 0.6582, 0.7223], ["N", 0.7554, 0.3881, 0.403], ["N", 0.7645, 0.2658, 0.6745], ["Si", 0.9274, 0.2787, 0.6624], ["Si", 0.645, 0.9145, 0.5279], ["N", 0.2789, 0.2643, 0.4814], ["N", 0.911, 0.1402, 0.6255], ["N", 0.6872, 0.2063, 0.3249], ["N", 0.8086, 0.482, 0.7501], ["N", 0.5982, 0.9927, 0.5743], ["N", 0.0324, 0.1689, 0.3499], ["Si", 0.1416, 0.0897, 0.4516], ["O", 0.4505, 0.5341, 0.249], ["O", 0.2003, 0.9224, 0.7611], ["O", 0.2539, 0.3604, 0.3923], ["Si", 0.8394, 0.2857, 0.876], ["N", 0.6877, 0.91, 0.6654], ["Si", 0.0303, 0.3681, 0.4851], ["Si", 0.6322, 0.4227, 0.377], ["N", 0.7469, 0.744, 0.479], ["Si", 0.3586, 0.7698, 0.6944], ["N", 0.5848, 0.7654, 0.5659], ["Si", 0.8751, 0.9553, 0.7731], ["Si", 0.5432, 0.0499, 0.3065], ["O", 0.423, 0.1184, 0.7915], ["O", 0.0027, 0.634, 0.3934], ["N", 0.4808, 0.3073, 0.4069], ["N", 0.6902, 0.1819, 0.7686], ["O", 0.4081, 0.0752, 0.3021], ["N", 0.4457, 0.0802, 0.6281], ["Si", 0.2112, 0.2186, 0.359], ["O", 0.8152, 0.9825, 0.5187], ["Si", 0.8182, 0.6145, 0.7126], ["O", 0.505, 0.2953, 0.242], ["O", 0.7709, 0.1152, 0.3993], ["Si", 0.6556, 0.4221, 0.2607], ["Si", 0.6003, 0.8772, 0.7225], ["H", 0.1624, 0.1165, 0.2268], ["H", 0.6559, 0.8563, 0.2098], ["H", 0.8624, 0.4424, 0.224], ["H", 0.2232, 0.0076, 0.2154], ["H", 0.9943, 0.2362, 0.9057], ["H", 0.6304, 0.6292, 0.9012], ["H", 0.6359, 0.2785, 0.8892], ["H", 0.8932, 0.0019, 0.9152]]}, "structure_after_r2scan": {"lattice_angstrom": [[10.97, 0.0, 0.0], [-5.485, 9.5, 0.0], [0.0, 0.0, 27.494]], "sites_fractional": [["W", 0.1555, 0.6278, 0.0625], ["S", 0.8232, 0.2945, 0.0071], ["S", 0.8217, 0.2946, 0.1206], ["W", 0.3223, 0.9614, 0.0623], ["S", 0.9882, 0.6264, 0.0052], ["S", 0.9892, 0.6287, 0.1196], ["W", 0.1555, 0.1276, 0.0627], ["S", 0.8219, 0.7952, 0.0052], ["S", 0.8237, 0.7938, 0.1189], ["W", 0.3212, 0.4603, 0.062], ["S", 0.9887, 0.1291, 0.0066], ["S", 0.989, 0.1271, 0.1203], ["W", 0.4885, 0.7941, 0.0623], ["S", 0.154, 0.4603, 0.0057], ["S", 0.1569, 0.4624, 0.1201], ["W", 0.4885, 0.2944, 0.0626], ["S", 0.1559, 0.9619, 0.005], ["S", 0.1549, 0.96, 0.1192], ["W", 0.6552, 0.6279, 0.0623], ["S", 0.3215, 0.2935, 0.0052], ["S", 0.322, 0.2947, 0.1196], ["W", 0.8221, 0.961, 0.0629], ["S", 0.4883, 0.6274, 0.0049], ["S", 0.4865, 0.6255, 0.1185], ["W", 0.6552, 0.1283, 0.063], ["S", 0.3218, 0.7943, 0.0053], ["S", 0.3225, 0.7948, 0.1195], ["W", 0.822, 0.4612, 0.063], ["S", 0.4895, 0.1284, 0.0055], ["S", 0.4879, 0.1279, 0.1199], ["W", 0.989, 0.7943, 0.0618], ["S", 0.6558, 0.461, 0.0055], ["S", 0.6546, 0.4614, 0.1197], ["W", 0.9892, 0.295, 0.0637], ["S", 0.6561, 0.9622, 0.0056], ["S", 0.6547, 0.9612, 0.1194], ["O", 0.019, 0.401, 0.6195], ["O", 0.7679, 0.1373, 0.8517], ["Si", 0.5937, 0.9675, 0.4018], ["O", 0.1764, 0.9801, 0.6573], ["O", 0.1472, 0.2752, 0.5683], ["N", 0.3225, 0.9117, 0.5436], ["Si", 0.429, 0.9491, 0.5944], ["O", 0.0068, 0.4841, 0.4544], ["N", 0.7793, 0.3857, 0.2443], ["Si", 0.7955, 0.2889, 0.3719], ["O", 0.582, 0.4513, 0.4889], ["N", 0.634, 0.8257, 0.396], ["O", 0.1941, 0.4585, 0.5027], ["O", 0.7996, 0.558, 0.6573], ["Si", 0.239, 0.0095, 0.5245], ["O", 0.622, 0.08, 0.2516], ["N", 0.0808, 0.9692, 0.4982], ["Si", 0.853, 0.5712, 0.4217], ["O", 0.9807, 0.0693, 0.8948], ["N", 0.3627, 0.0682, 0.4748], ["Si", 0.8955, 0.921, 0.4853], ["N", 0.4672, 0.5627, 0.4377], ["Si", 0.6779, 0.5164, 0.6181], ["Si", 0.5599, 0.7757, 0.3375], ["Si", 0.3426, 0.4669, 0.2943], ["N", 0.7203, 0.6026, 0.3994], ["Si", 0.3022, 0.109, 0.6276], ["Si", 0.072, 0.1894, 0.7385], ["N", 0.1812, 0.4337, 0.2891], ["N", 0.4302, 0.6007, 0.34], ["N", 0.7132, 0.9463, 0.7697], ["Si", 0.8639, 0.9955, 0.6538], ["Si", 0.0325, 0.9749, 0.8635], ["N", 0.7034, 0.5974, 0.5644], ["Si", 0.4328, 0.9711, 0.4937], ["N", 0.9623, 0.0195, 0.4337], ["Si", 0.5976, 0.2289, 0.6494], ["N", 0.9712, 0.3853, 0.3591], ["O", 0.976, 0.319, 0.9081], ["O", 0.6475, 0.7757, 0.2009], ["O", 0.0087, 0.2604, 0.4447], ["O", 0.7344, 0.3193, 0.9076], ["N", 0.3256, 0.2943, 0.3101], ["O", 0.6813, 0.718, 0.8755], ["Si", 0.0046, 0.2766, 0.5816], ["Si", 0.4444, 0.3974, 0.4529], ["Si", 0.4006, 0.1363, 0.4147], ["O", 0.8619, 0.5921, 0.4811], ["N", 0.2355, 0.1942, 0.7476], ["Si", 0.8293, 0.7374, 0.8565], ["Si", 0.3854, 0.2858, 0.7122], ["N", 0.5587, 0.5702, 0.6372], ["O", 0.9149, 0.8881, 0.6326], ["Si", 0.8966, 0.5388, 0.806], ["N", 0.4106, 0.8168, 0.6328], ["Si", 0.7849, 0.1177, 0.7945], ["O", 0.807, 0.5857, 0.84], ["Si", 0.9399, 0.1402, 0.4028], ["Si", 0.2522, 0.0721, 0.7912], ["O", 0.6339, 0.4386, 0.3185], ["Si", 0.6152, 0.6704, 0.2462], ["Si", 0.5511, 0.6087, 0.5766], ["N", 0.224, 0.0806, 0.2411], ["N", 0.9639, 0.0127, 0.7105], ["O", 0.0488, 0.6711, 0.7944], ["Si", 0.7615, 0.2338, 0.2675], ["O", 0.5031, 0.0676, 0.4035], ["Si", 0.5385, 0.602, 0.6972], ["O", 0.4081, 0.4858, 0.5518], ["N", 0.5319, 0.9197, 0.34], ["O", 0.2592, 0.1069, 0.5716], ["O", 0.9349, 0.2973, 0.5322], ["O", 0.9628, 0.8217, 0.8937], ["N", 0.2309, 0.1054, 0.3977], ["Si", 0.3442, 0.5387, 0.3934], ["O", 0.9082, 0.2351, 0.2723], ["Si", 0.2623, 0.3702, 0.5269], ["O", 0.2317, 0.5953, 0.4002], ["N", 0.9053, 0.8732, 0.8147], ["N", 0.4762, 0.7114, 0.7119], ["Si", 0.3673, 0.1916, 0.2735], ["O", 0.7032, 0.5879, 0.2396], ["Si", 0.5138, 0.0942, 0.7512], ["Si", 0.6443, 0.6935, 0.4262], ["Si", 0.5796, 0.8655, 0.6156], ["O", 0.9006, 0.4066, 0.8293], ["O", 0.4497, 0.4489, 0.7236], ["Si", 0.1192, 0.7632, 0.7447], ["N", 0.9789, 0.7631, 0.7131], ["Si", 0.0352, 0.3154, 0.3131], ["N", 0.1928, 0.0694, 0.8448], ["N", 0.4817, 0.9428, 0.7247], ["N", 0.5601, 0.9406, 0.474], ["O", 0.6153, 0.3484, 0.6112], ["Si", 0.727, 0.594, 0.5043], ["Si", 0.0194, 0.9034, 0.6787], ["N", 0.9563, 0.1451, 0.7856], ["O", 0.0374, 0.2957, 0.7055], ["Si", 0.7243, 0.3221, 0.7298], ["O", 0.6586, 0.7756, 0.2934], ["Si", 0.0629, 0.5294, 0.3975], ["N", 0.1973, 0.7018, 0.7103], ["O", 0.3385, 0.2534, 0.655], ["N", 0.5381, 0.2466, 0.7099], ["O", 0.6985, 0.6651, 0.7214], ["N", 0.7582, 0.397, 0.4029], ["N", 0.7657, 0.2733, 0.6739], ["Si", 0.9286, 0.2863, 0.6617], ["Si", 0.6472, 0.9225, 0.5274], ["N", 0.2816, 0.2719, 0.4815], ["N", 0.9122, 0.1478, 0.6246], ["N", 0.6894, 0.2142, 0.325], ["N", 0.8095, 0.4894, 0.7495], ["N", 0.5993, 0.0004, 0.5739], ["N", 0.0345, 0.178, 0.3498], ["Si", 0.1434, 0.0989, 0.4513], ["O", 0.4521, 0.5432, 0.2492], ["O", 0.2014, 0.9299, 0.7587], ["O", 0.2576, 0.3682, 0.3925], ["Si", 0.8447, 0.2957, 0.8758], ["N", 0.6903, 0.9178, 0.6654], ["Si", 0.032, 0.3753, 0.4846], ["Si", 0.6349, 0.4311, 0.3764], ["N", 0.7482, 0.752, 0.4792], ["Si", 0.3595, 0.7762, 0.6943], ["N", 0.5894, 0.7747, 0.5658], ["Si", 0.8763, 0.9626, 0.7726], ["Si", 0.5449, 0.0585, 0.3063], ["O", 0.4231, 0.1237, 0.7906], ["O", 0.0062, 0.6432, 0.3937], ["N", 0.484, 0.3157, 0.4067], ["N", 0.6911, 0.1881, 0.7678], ["O", 0.4108, 0.085, 0.3033], ["N", 0.4459, 0.0864, 0.6283], ["Si", 0.2128, 0.227, 0.3584], ["O", 0.8182, 0.9915, 0.5187], ["Si", 0.8188, 0.6208, 0.7118], ["O", 0.5054, 0.3029, 0.2419], ["O", 0.7724, 0.1231, 0.3995], ["Si", 0.6564, 0.431, 0.2599], ["Si", 0.6021, 0.8846, 0.7223], ["H", 0.161, 0.1136, 0.2266], ["H", 0.6576, 0.8661, 0.2083], ["H", 0.8649, 0.4524, 0.2246], ["H", 0.2169, 0.9979, 0.2226], ["H", 0.0019, 0.2462, 0.9041], ["H", 0.6227, 0.6436, 0.8975], ["H", 0.6462, 0.2993, 0.8935], ["H", 0.901, 0.0141, 0.9156]]}, "definitions": "The barrier for holes is the channel's valence edge less the insulator's, and that for electrons is the insulator's conduction edge less the channel's. By our own rule, the glass's valence edge passes over one filled level for every 20 anions, which in oxides usually puts it 0.2 to 0.7 eV under the highest, and with nitrogen can put it further. Its conduction edge passes over up to as many empty levels that are spread over fewer than ten atoms.", "run_times": ["r²SCAN and HSE06 on the channel in our DFT code, 2 runs (3 to 12 atoms): 22 to 28 s each on 16 vCPUs (AMD EPYC, Intel Xeon).", "melt, quench and vibrations of the glass with PET-MAD, 6 runs (125 atoms): 1,807 to 3,124 s each on 4 vCPUs (AMD EPYC).", "r²SCAN relaxation of the glass in our DFT code, 5 runs (125 atoms): 89 to 434 s each on 16 vCPUs (AMD EPYC).", "levels of the glass in our DFT code, once with HSE06 and twice with dielectric-dependent PBE0, 5 runs (125 atoms): 281 to 481 s each on 16 vCPUs (AMD EPYC, Intel Xeon).", "r²SCAN relaxation of the glass in our DFT code, with no result: 279 s on 16 vCPUs (AMD EPYC).", "melt and quench of the film with PET-MAD, 16 runs (149 atoms): 1,593 to 3,053 s each on 4 vCPUs (AMD EPYC, Intel Xeon).", "relaxation of the sheet on the film with PET-MAD and D3, 16 runs (185 atoms): 352 to 789 s each on 4 vCPUs (AMD EPYC, Intel Xeon).", "r²SCAN+rVV10 relaxation of the stack in our DFT code, 16 runs (185 atoms): 47 to 224 s each on 16 vCPUs (AMD EPYC, Intel Xeon)."]}